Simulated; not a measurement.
{"formula": "PuNi4Au", "space_group": "F-43m", "property": "Mössbauer parameters", "of": {"nucleus": "197Au"}, "method": {"name": "r²SCAN", "program": "dft", "known_error": "Those of linear gold(I) were 11 to 38% too small, and those of square-planar gold(III) up to 1.9 mm/s off, most of all where the measured one is near zero. These runs use the DFT code's usual PAW data, as the ground state did."}, "notes": ["The hyperfine field rests on the calculated magnetic order, leaves out its orbital and dipolar parts, which can be as large, and isn't given as a value. It has hardly been tested at this nucleus, and may be several times off.", "Spin–orbit coupling is left out, which can move the gradients at and beside Pu and Au. In our tests it moved some heavy elements' by next to nothing, and Bi's in Bi₂Se₃ by over half.", "The gradients are those of the magnetic state, whose order, uneven filling of the orbitals or slight distortion can give a site a gradient or an asymmetry that the structure's symmetry forbids.", "The line was fitted to shifts from −1.47 to +2.45 mm/s, so one outside that range may be further off.", "The remaining notes are on the crystal's structure and ground state.", "A partly filled 5f shell has several states in r²SCAN, and a calculation can end in one that is up to 0.1 eV per atom above the lowest, with another gap and another ranking of the magnetic orders. In our tests, r²SCAN's volumes for metals with moments on plutonium ran from 6% too small to 10% too large.", "The ground state's moments on plutonium are the spins alone, without the orbital moments that spin–orbit coupling brings. The real moments on plutonium, and their order, may be quite different, and in many such metals they vanish.", "DFT can miss strong correlation in the 5f bands of plutonium, so the real states at the Fermi level may be quite different.", "r²SCAN can give a metal moments that are too large, or that the real one lacks, and can choose the wrong order."], "values": {"sites": {"Au": {"isomer_shift_mm_per_s": null, "quadrupole_splitting_mm_per_s": 0.07, "Vzz_1e21_V_per_m2": 0.66, "asymmetry": 0, "Vzz_axis": "along ⟨100⟩", "contact_hyperfine_field_T": null}}}, "structure": {"cell": {"a": 6.948}, "sites": [["Pu", "4a", 0, 0, 0], ["Ni", "16e", 0.6243, 0.6243, 0.6243], ["Au", "4c", 0.25, 0.25, 0.25]], "relaxed_in": "r²SCAN", "starting_structure": "a calculated one from the Alexandria database"}, "ground_state": {"method": "r²SCAN", "program": "dft", "energy_above_hull_meV_per_atom": null, "magnetic_order": "ferrimagnetic"}, "notes_on_the_results": {"notes": ["The parameters are for atoms at rest. Velocities are for the γ ray of 77.3 keV. The splitting has the sign of eQVzz, for the ground level's tabulated quadrupole moment Q of +547 mb (Stone, IAEA, INDC(NDS)-0833, 2021).", "At Au the isomer shift comes out as +3.87 mm/s.", "At Au the calculation gives a contact hyperfine field of −73.6 T, counted as positive along the crystal's net spin moment.", "By Löwdin's projections in the DFT code, Au's d orbitals hold 9.57 electrons, and dxy + dx²−y² − (dxz + dyz)/2 − dz² is 0.00, with z along the axis of Vzz. These counts move charge from anions to cations, so they compare only between sites with like neighbours, and to about 0.03 electron. A positive imbalance makes Vzz more positive, but uneven p orbitals, which aren't counted, often outweigh it.", "The isomer shift is against a source in Pt, from the density at the nucleus by a straight line that is fitted to the measured shifts of 12 sites. It misses those by nearly a fifth of their range, so the shift isn't given as a value.", "The structure's symmetry would allow no gradient at Au, but the magnetic order, or a distortion too slight to be shown, breaks that symmetry.", "The remaining notes are on the crystal's structure and ground state.", "We don't give the energy above the hull, which is in doubt."]}, "run_times": {"this_property": ["r²SCAN single point with electric field gradients (24 atoms, 600 k-points, spin-polarised): 2.1 min on 16 vCPUs (Intel Xeon).", "r²SCAN single point with electric field gradients on a coarser k-mesh as a check (24 atoms, 245 k-points, spin-polarised): 2.1 min on 16 vCPUs (Intel Xeon).", "r²SCAN single point (24 atoms, 245 k-points, spin-polarised): 5.9 min on 16 vCPUs (Intel Xeon).", "Together these used 2.7 vCPU-hours."]}}